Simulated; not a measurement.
{"formula": "CuMgVO4", "space_group": "Cmcm", "property": "elastic stiffness", "method": {"name": "r²SCAN, from the stresses under strains of about 1% with the atoms relaxed, at 0 K", "program": "dft", "known_error": "In our tests of r²SCAN on semiconductors and insulators without moments, the bulk modulus was typically 6% from the measured one (167 crystals), and the shear modulus 4%, mostly too high (57)."}, "notes": ["The constants are the independent ones, in Voigt's notation, with x along a and y in the plane of a and b.", "The first three moduli are a polycrystal's, as Hill's means of Reuss's and Voigt's bounds, and they give the sound speeds and the Debye temperature. The hydrostatic bulk modulus is a single crystal's, in the limit of zero pressure. The minimum conductivity is Cahill's estimate of what vibrations alone would carry in the same solid fully disordered, at high temperature, and isn't the crystal's.", "An elastically stable crystal can still have unstable vibrations.", "The remaining notes are on the crystal's structure and ground state.", "r²SCAN binds monovalent Cu in oxides too weakly against divalent Cu and the metal, by about 0.1 eV for each Cu atom in our test against measurement. So it makes Cu₂O unstable against CuO and Cu, though the real one is stable.", "r²SCAN puts Cu's and Ag's filled d levels too high, so such a compound's gap is typically 0.8 to 1.5 eV too narrow, and can close."], "values": {"bulk_modulus_GPa": 130, "shear_modulus_GPa": 53.8, "young_modulus_GPa": 142, "poisson_ratio": 0.32, "elastically_stable": true, "elastic_constants_GPa": {"C11": 219, "C12": 75.6, "C13": 68.7, "C22": 215, "C23": 120, "C33": 213, "C44": 55.8, "C55": 46.5, "C66": 45.4}, "density_g_per_cm3": 4.39, "hydrostatic_bulk_modulus_GPa": 130, "bulk_modulus_bounds_GPa": [130, 130], "shear_modulus_bounds_GPa": [52.5, 55.1], "universal_anisotropy_index": 0.25, "bulk_over_shear_modulus": 2.42, "young_moduli_along_x_y_z_GPa": [188, 141, 143], "linear_compressibilities_along_x_y_z_per_TPa": [3.03, 2.21, 2.48], "longitudinal_sound_speed_km_per_s": 6.78, "transverse_sound_speed_km_per_s": 3.5, "mean_sound_speed_km_per_s": 3.92, "debye_temperature_K": 525, "minimum_lattice_thermal_conductivity_W_per_m_K": 1.6}, "structure": {"cell": {"a": 5.7, "b": 8.624, "c": 6.246}, "sites": [["Cu", "4c", 0, 0.3362, 0.25], ["Mg", "4a", 0, 0, 0], ["V", "4c", 0, 0.6436, 0.25], ["O", "8f", 0, 0.2412, 0.5299], ["O", "8g", 0.2479, 0.0231, 0.25]], "relaxed_in": "r²SCAN", "starting_structure": "a calculated one from the Materials Project"}, "ground_state": {"method": "r²SCAN", "program": "dft", "energy_above_hull_meV_per_atom": 19, "magnetic_order": "none"}, "run_times": {"this_property": ["r²SCAN relaxation in a fixed cell for the elastic constants, 7 runs (14 atoms, 128 k-points): from 6 s (2 steps) to 16 s (6 steps) on 16 vCPUs (AMD EPYC), summing to 76 s."]}}